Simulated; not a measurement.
{"formula": "Ag2CdGeSe4", "space_group": "I-42m", "property": "point defect", "of": {"defect": "Cd on Ge's site"}, "method": {"name": "HSE06 supercell at one k-point, with the atoms held where r²SCAN+rVV10 left them after a search in PBEsol, and corrected for its size", "program": "VASP 6.6.1, with our DFT code for the band gap and the permittivities, and pydefect 0.10.1 for the correction", "known_error": "This sort of defect wasn't checked systematically, but donors' levels deeper than 0.1 eV were 0.3 eV from measured ones on average, and anion vacancies' 0.5 eV."}, "notes": ["Each charge's spin was chosen at a k-point that splits degenerate levels, and in PBEsol unless another came close there, so a higher one may be the true one. Only the nearest neighbours are listed, so longer bonds may be left out.", "The remaining notes are on the crystal's structure and ground state.", "r²SCAN+rVV10 puts Cu's and Ag's filled d levels too high, so such a compound's gap is typically 0.6 to 1.1 eV too narrow, and can close."], "caution": "Some of these results are doubtful; see the notes after them.", "values": {"host_band_gap_eV": 0.88, "further_charges_may_be_stable": true}, "structure": {"cell": {"a": 5.856, "c": 12.126}, "sites": [["Ag", "4d", 0, 0.5, 0.25], ["Cd", "2a", 0, 0, 0], ["Ge", "2b", 0, 0, 0.5], ["Se", "8i", 0.2286, 0.2286, 0.3812]], "relaxed_in": "r²SCAN+rVV10", "starting_structure": "a calculated one, made by putting other elements into a structure from the Materials Project or the Crystallography Open Database and relaxing it with the learned potential PET-OMat"}, "ground_state": {"method": "r²SCAN+rVV10", "program": "our DFT code", "energy_above_hull_meV_per_atom": 21, "magnetic_order": "none"}, "notes_on_the_results": {"notes": ["Charges from +4 to −2 were calculated, in a supercell of 48 atoms whose images lie 11.1 Å apart. There, at one mean-value k-point, away from Γ, VASP relaxed 21 defect structures with PBEsol, and then, with r²SCAN+rVV10, the best at each charge that the defect held. A relaxation stops, often at its first step in the second functional, once it is predicted to gain under 4 meV more in the first or 8 meV in the second, and that gain is counted. One that runs out of steps may have up to 50 meV left. The size correction (after Kumagai and Oba) uses a static permittivity of 10.2 to 11.7 by axis, from our DFT code's perturbation theory with r²SCAN. That functional gives this crystal a direct gap of only 0.32 eV, so the permittivity is a rough one, from a coarse k-mesh that avoids the points of high symmetry.", "VASP then ran HSE06 on four of the defect's structures and on the perfect cell, with the atoms held. Those are the states that were stable in r²SCAN or might become so, and the hybrid hasn't tested any other charge. The valence-band top is the perfect cell's highest level, moved by r²SCAN's step from its k-point to the true top, and the gap of 0.9 eV is HSE06's by our DFT code.", "A carrier is widely spread in the hybrid. In so small a cell its exchange with itself and the size correction then make its level too deep, so that isn't settled.", "A charge of +1 isn't counted, since its last carriers are probably the band's own, which only so small a cell holds near the defect.", "As the Fermi level rises through the gap, the defect's charge seems to go from +1 to 0, then −1, then −2. (+1/0) isn't settled, and came out 0.01 eV above the valence-band top and 0.87 eV below the conduction-band bottom. (0/−1) lies 0.26 eV above the valence-band top and 0.62 eV below the conduction-band bottom. (−1/−2) lies 0.66 eV above the valence-band top and 0.21 eV below the conduction-band bottom.", "Counting from the valence-band top, the study from r²SCAN+rVV10's energies, in the same gap, has (0/−1) at 0.41 eV; (−1/−2) at 0.82 eV.", "At a charge of −2, it has 4 Se at 2.62 Å, where Ge had 4 Se at 2.38 Å. At a charge of −1, with one unpaired electron and 40% of the atoms' spin on three Se, it has 4 Se at 2.62 Å, where Ge had 4 Se at 2.38 Å. At a charge of 0, with two unpaired electrons and 47% of the atoms' spin on five Se and one Ag, it has 4 Se at 2.63 Å, where Ge had 4 Se at 2.38 Å. At a charge of +1, with one unpaired electron and 42% of the atoms' spin on five Se, it has 4 Se at 2.63 Å, where Ge had 4 Se at 2.38 Å.", "At a charge of +1 a carrier has a wide orbital, which in so small a cell gains up to 0.10 eV too much by exchange with itself, so it may be bound that much less.", "That near the conduction-band bottom, and at so high a charge, (−1/−2) may not lie in the gap at all, given the error of the correction for the cell's size."]}, "run_times": {"this_property": ["Our DFT code, r²SCAN single point, 2 runs (8 atoms): 10 s (75 k-points) and 18 s (200 k-points) on 4 vCPUs (AMD EPYC).", "Our DFT code, r²SCAN single point with band energies, 3 runs (8 atoms): from 12 s (147 k-points, bands at 3 k-points) to 26 s (147 k-points, bands at 70 k-points) on 4 vCPUs (AMD EPYC), summing to 50 s.", "Our DFT code, HSE06 single point with band energies (8 atoms, 75 k-points, bands at 1 k-point): 52 s on 16 vCPUs (AMD EPYC).", "Our DFT code, HSE06 single point (8 atoms, 75 k-points): 32 s on 16 vCPUs (AMD EPYC).", "Our DFT code, r²SCAN DFPT permittivity and Born charges with their ground state (8 atoms, 75 k-points): 15 min on 4 vCPUs (AMD EPYC).", "Our DFT code, r²SCAN DFPT Γ-point phonons with their ground state (8 atoms, 75 k-points): 15 min on 16 vCPUs (AMD EPYC).", "pydefect, finite-size charge corrections, 26 runs: 2 to 3 s each on 4 vCPUs (AMD EPYC), summing to 61 s.", "Its runs, timed or not, include those on the perfect crystal, and the semilocal search for the defect's structures."]}}